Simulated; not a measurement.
{"formula": "C26H20N2", "space_group": "C2", "property": "band gap under pressure", "method": {"name": "r²SCAN+rVV10, from cells of slightly less and more volume with the shape and atoms relaxed, at 0 K", "program": "dft", "known_error": "In our tests of r²SCAN on nine mostly stiff crystals without moments, the gap's dE/d ln V was on average 1.0 eV from the measured one and its dE/dP 7 meV per GPa, though a soft crystal's error per GPa can be many times that."}, "caution": "Some of these results are doubtful; see the notes after them.", "structure": {"cell": {"a": 19.692, "b": 8.742, "c": 5.22, "beta": 101.27}, "sites": [["C", "2a", 0, 0, 0], ["C", "2a", 0, 0.1608, 0], ["C", "4c", 0.0278, 0.411, 0.1238], ["C", "4c", 0.0414, 0.2494, 0.1968], ["C", "4c", 0.0425, 0.9269, 0.2148], ["C", "4c", 0.0804, 0.0137, 0.4138], ["C", "4c", 0.0809, 0.175, 0.408], ["C", "4c", 0.106, 0.6404, 0.6497], ["C", "4c", 0.1089, 0.5447, 0.4365], ["C", "4c", 0.1645, 0.666, 0.8402], ["C", "4c", 0.1723, 0.476, 0.4218], ["C", "4c", 0.2087, 0.1312, 0.9706], ["C", "4c", 0.2282, 0.5997, 0.8247], ["C", "4c", 0.2306, 0.5031, 0.6136], ["H", "4c", 0.0443, 0.8028, 0.2206], ["H", "4c", 0.057, 0.6921, 0.6663], ["H", "4c", 0.1112, 0.9558, 0.5803], ["H", "4c", 0.1124, 0.2375, 0.5667], ["H", "4c", 0.1608, 0.7395, 1.0049], ["H", "4c", 0.1622, 0.0829, 0.0232], ["H", "4c", 0.1758, 0.4042, 0.2556], ["H", "4c", 0.2009, 0.2543, 0.9394], ["H", "4c", 0.2145, 0.0838, 0.7824], ["H", "4c", 0.2208, 0.9487, 0.4016], ["N", "4c", 0.0518, 0.5362, 0.2315]], "relaxed_in": "r²SCAN+rVV10", "starting_structure": "a measured one from the Crystallography Open Database"}, "values": {"gap_slope_with_pressure_meV_per_GPa": null, "gap_slope_with_log_volume_eV": null, "least_direct_gap_slope_with_log_volume_eV": null, "hydrostatic_bulk_modulus_GPa": null}, "ground_state": {"method": "r²SCAN+rVV10", "program": "dft", "energy_above_hull_meV_per_atom": 180, "band_gap_eV": 1.83, "magnetic_order": "none"}, "notes_on_the_results": {"notes": ["Under pressure the cell's shape doesn't follow smoothly, so the numbers that follow may be far off, and don't count as results. With 2% less and more volume (steps of 0.02 in ln V), and the shape and atoms relaxed, the pressure changes by +0.24 and −0.20 GPa, which is a bulk modulus of 11.0 GPa. Each 1% of volume changes a by 0.45%, b by 0.12% and c by 0.52%, and the angles too. The r²SCAN+rVV10 gap changes by −24 meV when squeezed and by +24 meV when stretched, so dE/d ln V is 1.19 eV and dE/dP is −108.8 meV per GPa. The gap stays direct, so the least direct gap has nearly the same slope.", "Its elastic constants didn't settle whether the structure is mechanically stable, and these results are for it with its symmetry kept.", "The remaining notes are on the crystal's structure and ground state.", "Its volume ends 8% smaller and its cell's c ends 6% shorter than in the measured structure from which it began. The calculation leaves out thermal and zero-point expansion.", "In our tests on crystals of molecules, so narrow a gap in r²SCAN+rVV10 was typically 25 to 40% narrower than HSE06's, which may itself be too narrow."]}, "run_times": {"this_property": ["r²SCAN+rVV10 relaxation in a fixed cell, 9 runs (48 atoms, 105 k-points): from 18 s (1 step) to 1.7 min (10 steps) on 16 vCPUs (Intel Xeon), summing to 12 min.", "r²SCAN+rVV10 single point with band energies, 3 runs (48 atoms, 24 k-points): from 11 s (bands at 31 k-points) to 13 s (bands at 32 k-points) on 16 vCPUs (Intel Xeon), summing to 36 s.", "Together these used 3.2 vCPU-hours."]}}